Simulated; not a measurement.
{"formula": "Hf5Ti5Ge6", "space_group": "Amm2", "property": "relaxed structure and formation energy", "method": {"name": "r²SCAN", "program": "dft", "known_error": "On alloys and other crystals with few anions or none in our tests, it missed measured formation enthalpies by 0.05 eV per atom and volumes by 1.5% on average. Its competing phases and elements may have used any of our builds. Put on one zero, their energies agreed within 0.13 meV per atom in nine of ten, but about one magnetic run in fifty ended in another state."}, "notes": ["A learned potential took the relaxation's first steps, and DFT finished it. No distortion of lower symmetry was looked for, except any that an order of spins or orbitals brings, so the crystal may be unstable against one.", "The values with spin–orbit coupling rest on a further run, with no atom moved. All the others leave it out.", "The hull is built from a list of measured and predicted phases of these elements, in the same method. Most of those were relaxed by a learned potential and then loosely by DFT, which in a few left the potential's cell as it was.", "In our tests the cohesive energies of 22 transition metals missed by 0.4 eV per atom on average, and a compound carries its elements' errors in proportion.", "The states at the Fermi level are averaged over about 0.1 eV.", "A label such as Hf1 counts that element's sites, in the structure's order.", "The formation energy is relative to hcp Hf, ω-Ti (lower in r²SCAN than its usual form) and diamond Ge.", "Our list of phases has no other structure of this formula, so none was compared."], "values": {"formation_energy_eV_per_atom": -0.797, "energy_above_hull_meV_per_atom": 2, "cohesive_energy_eV_per_atom": 5.7, "band_gap_eV": 0.0, "states_at_fermi_level_per_eV_per_atom": 0.46, "unenhanced_sommerfeld_coefficient_mJ_per_K2_per_mol_of_atoms": 1.08, "density_g_per_cm3": 9.39, "volume_Å3_per_atom": 17.33, "magnetic_order": "none", "formation_energy_with_spin_orbit_eV_per_atom": -0.798, "band_gap_with_spin_orbit_eV": 0.0, "states_at_fermi_level_with_spin_orbit_per_eV_per_atom": 0.47, "dimensions_of_bonding": 3, "is_polar": true, "nearest_neighbours_Å": {"Ti–Ge": 2.64, "Ti–Ti": 2.65, "Hf–Ge": 2.69}, "neighbours": {"Hf1": "5 Ge (2 at 2.69, 1 at 2.75 and 2 at 2.89 Å), 4 Ti at 3.23 Å and 6 Hf (4 at 3.29 and 2 at 3.37 Å)", "Hf2": "5 Ge at 2.69 to 2.88 Å, 6 Ti (2 at 3.25, 2 at 3.29 and 2 at 3.30 Å) and 4 Hf (3 at 3.29 and 1 at 3.37 Å)", "Hf3": "5 Ge at 2.70 to 2.89 Å, 5 Ti (2 at 3.23, 2 at 3.27 and 1 at 3.44 Å) and 5 Hf (4 at 3.29 and 1 at 3.32 Å)", "Ti1": "5 Ge (2 at 2.64, 1 at 2.66 and 2 at 2.86 Å), 4 Ti at 3.20 Å and 6 Hf (4 at 3.30 and 2 at 3.44 Å)", "Ti2": "3 Ti (1 at 2.65, 1 at 2.66 and 1 at 3.20 Å), 6 Ge at 2.72 to 2.76 Å and 5 Hf at 3.23 to 3.29 Å", "Ge1": "3 Hf (2 at 2.69 and 1 at 2.75 Å), 6 Ti (4 at 2.73 and 2 at 2.86 Å) and 2 Ge at 3.11 Å", "Ge2 and Ge4": "5 Ti at 2.64 to 2.76 Å, 4 Hf at 2.70 to 2.89 Å and 2 Ge at 3.11 to 3.12 Å", "Ge3": "5 Hf at 2.69 to 2.89 Å, 4 Ti (2 at 2.72 and 2 at 2.74 Å) and 2 Ge at 3.12 Å"}, "lowest_mixture_of_other_formulas": [{"formula": "Hf3Ti2Ge3", "space_group": "P6_3/mcm", "share_of_atoms": 0.833, "formation_energy_eV_per_atom": -0.81, "structure_is_from": "OQMD"}, {"formula": "Ti5Ge3", "space_group": "P6_3/mcm", "share_of_atoms": 0.167, "formation_energy_eV_per_atom": -0.75, "structure_is_from": "the Materials Project"}], "energy_above_that_mixture_meV_per_atom": 2}, "structure": {"cell": {"a": 5.311, "b": 13.361, "c": 7.817}, "sites": [["Hf", "2a", 0, 0, 0], ["Hf", "4d", 0, 0.123, 0.3769], ["Hf", "4e", 0.5, 0.1243, 0.1288], ["Ti", "2b", 0.5, 0, 0.5142], ["Ti", "8f", 0.2503, 0.1673, 0.754], ["Ge", "2a", 0, 0, 0.6487], ["Ge", "2b", 0.5, 0, 0.8547], ["Ge", "4d", 0, 0.1986, 0.0553], ["Ge", "4e", 0.5, 0.1941, 0.4529]], "relaxed_in": "r²SCAN", "before_relaxation": {"source": "a calculated one from the Alexandria database", "space_group": "Amm2", "cell": {"a": 5.327, "b": 13.418, "c": 7.852}, "sites": [["Hf", "2a", 0, 0, 0], ["Hf", "4d", 0, 0.1226, 0.3755], ["Hf", "4e", 0.5, 0.124, 0.128], ["Ti", "2b", 0.5, 0, 0.5128], ["Ti", "8f", 0.2503, 0.1674, 0.7532], ["Ge", "2a", 0, 0, 0.6485], ["Ge", "2b", 0.5, 0, 0.8529], ["Ge", "4d", 0, 0.199, 0.054], ["Ge", "4e", 0.5, 0.1943, 0.4523]]}}, "notes_on_the_results": {"notes": ["The relaxed crystal is itself among the listed phases, one from Alexandria.", "No lower state came from starting with parallel or opposed spins."]}, "run_times": {"relaxation_and_ground_state": ["The learned potential PET-MAD, first guess at the structure, which DFT may not use (16 atoms): 9 s on 4 vCPUs (AMD EPYC).", "r²SCAN single point, 3 runs (16 atoms): from 43 s (120 k-points, light settings) to 69 s (144 k-points, light settings) on 4 vCPUs (Intel Xeon), summing to 2.8 min.", "r²SCAN single point, 9 runs: from 12 s (16 atoms, 120 k-points, spin-polarised, light settings) to 35 s (32 atoms, 72 k-points, spin-polarised, light settings) on 16 vCPUs, summing to 3.3 min.", "r²SCAN relaxation (16 atoms, 175 k-points, 5 steps): 22 s on 16 vCPUs (AMD EPYC).", "r²SCAN single point with band energies (16 atoms, 150 k-points, bands at 166 k-points): 33 s on 16 vCPUs (AMD EPYC).", "r²SCAN single point with density of states (16 atoms, 90 k-points, 720-point k-mesh for the density of states): 20 s on 16 vCPUs (AMD EPYC).", "r²SCAN+SOC single point with density of states (16 atoms, 90 k-points, 720-point k-mesh for the density of states): 81 s on 16 vCPUs (AMD EPYC).", "Together these used 1.8 vCPU-hours."]}}